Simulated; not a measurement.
{"formula": "Ti2VS4", "space_group": "C2/m", "property": "magnetic moments under pressure", "method": {"name": "r²SCAN, from cells of slightly less and more volume with the shape and atoms relaxed, at 0 K", "program": "dft", "known_error": "In our tests of r²SCAN on three strongly magnetic metals, the net moment's fall with pressure was within 12% of the measured one in two of them, but three times too small in YFe₂, and in 29 crystals whose d ln m/d ln V was 1 or more, another meta-GGA found no magnetic order in half, and typically differed by a factor of two in the rest."}, "notes": ["The remaining notes are on the crystal's structure and ground state.", "Without a U, r²SCAN can turn an insulating sulfide or selenide with moments into a metal, as r²SCAN did GaV₄S₈ in our tests, though most such metals had no gap in HSE06 either.", "r²SCAN can give a metal moments that are too large, or that the real one lacks, and can choose the wrong order."], "caution": "The crystal's structure or ground state is in some doubt; see the notes after the results.", "values": {"log_moment_slope_with_log_volume": 1.99, "hydrostatic_bulk_modulus_GPa": 81.6}, "structure": {"cell": {"a": 13.042, "b": 3.395, "c": 6.038, "beta": 116.67}, "sites": [["Ti", "4i", 0.2561, 0, 0.2833], ["V", "2a", 0, 0, 0], ["S", "4i", 0.1181, 0, 0.4473], ["S", "4i", 0.3679, 0, 0.0289]], "relaxed_in": "r²SCAN", "starting_structure": "a calculated one from the Materials Project"}, "ground_state": {"method": "r²SCAN", "program": "dft", "energy_above_hull_meV_per_atom": 0, "magnetic_order": "antiferromagnetic"}, "notes_on_the_results": {"notes": ["With 2% less and more volume (steps of 0.02 in ln V), and the shape and atoms relaxed, in the same magnetic order, the pressure changes by +1.69 and −1.57 GPa, which is a bulk modulus of 81.6 GPa. Each 1% of volume changes a by 0.32%, b by 0.34% and c by 0.35%, and the angles too.", "The integral of the spin density's size, which is 0.49 μB per atom, changes by −4.40% when squeezed and by +3.56% when stretched, so d ln m/d ln V is 1.99.", "The remaining notes are on the crystal's structure and ground state.", "In its magnetic order, a distortion shifts atoms by up to 0.05 Å, which is averaged out in the structure that is given."]}, "run_times": {"this_property": ["r²SCAN relaxation in a fixed cell, 11 runs (28 atoms, 192 k-points, spin-polarised): from 2.8 min (1 step) to 13 min (5 steps) on 16 vCPUs (Intel Xeon), summing to 93 min."]}}